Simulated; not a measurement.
{"formula": "Y4ZnSi3", "space_group": "Pmm2", "property": "electric field gradients and quadrupole couplings", "method": {"name": "r²SCAN", "program": "dft", "known_error": "These runs use the DFT code's usual PAW data, as the ground state did."}, "notes": ["The gradients are for atoms at rest. Vzz is the tensor's principal value of largest size. A coupling is the size of eQVzz/h, for the isotope's tabulated quadrupole moment Q (Stone, IAEA, INDC(NDS)-0833, 2021). A site's number counts its element's sites in the structure's order.", "The gradients are those of the magnetic state, whose order, uneven filling of the orbitals or slight distortion can give a site a gradient or an asymmetry that the structure's symmetry forbids. Where it makes a site's atoms differ, the largest is given. An NQR line leaves out the hyperfine field of that order, which would split it."], "caution": "The crystal's structure or ground state is in some doubt; see the notes after the results.", "structure": {"cell": {"a": 3.931, "b": 4.244, "c": 10.71}, "sites": [["Y", "1a", 0, 0, 0], ["Y", "1b", 0, 0.5, 0.4941], ["Y", "1c", 0.5, 0, 0.2775], ["Y", "1d", 0.5, 0.5, 0.78], ["Zn", "1a", 0, 0, 0.7061], ["Si", "1b", 0, 0.5, 0.2135], ["Si", "1c", 0.5, 0, 0.5625], ["Si", "1d", 0.5, 0.5, 0.0659]], "relaxed_in": "r²SCAN", "starting_structure": "a calculated one from the Alexandria database"}, "values": {"sites": {"Y1": {"Vzz_1e21_V_per_m2": -1.14, "asymmetry": 0.77}, "Y2": {"Vzz_1e21_V_per_m2": -2.12, "asymmetry": 0.06}, "Y3": {"Vzz_1e21_V_per_m2": -0.63, "asymmetry": 0.77}, "Y4": {"Vzz_1e21_V_per_m2": -3.84, "asymmetry": 0.33}, "Zn": {"Vzz_1e21_V_per_m2": -1.79, "asymmetry": 0.17, "Vzz_axis": "along c", "isotope": "67Zn", "quadrupole_coupling_size_MHz": 5.28, "highest_NQR_line_MHz": 1.57}, "Si1": {"Vzz_1e21_V_per_m2": -2.98, "asymmetry": 0.66}, "Si2": {"Vzz_1e21_V_per_m2": -1.27, "asymmetry": 0.3}, "Si3": {"Vzz_1e21_V_per_m2": -3.09, "asymmetry": 0.69}}}, "ground_state": {"method": "r²SCAN", "program": "dft", "energy_above_hull_meV_per_atom": 5, "magnetic_order": "ferromagnetic", "kind_of_order_is_decided_in_this_method": false}, "notes_on_the_results": {"notes": ["At Y1, Y2, Y3, Y4, Si1, Si2 and Si3, a coarser mesh of k-points may change the gradient by up to a quarter, or by 0.04 × 10²¹ V/m² where it is small.", "The remaining notes are on the crystal's structure and ground state.", "The magnetic order is undecided, since a rougher run with opposed spins, which are slight within the atomic spheres, ended near or below parallel spins and wasn't followed up. DFT often gives a metal weak moments that the real one lacks, so this one's may not be real."]}, "run_times": {"this_property": ["r²SCAN single point with electric field gradients (8 atoms, 2,340 k-points, spin-polarised): 3.5 min on 16 vCPUs (Intel Xeon).", "r²SCAN single point with electric field gradients on a coarser k-mesh as a check (8 atoms, 1,040 k-points, spin-polarised): 3.1 min on 4 vCPUs (Intel Xeon).", "Together these used 69 vCPU-minutes."]}}